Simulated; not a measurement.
{"material": "amorphous Hf₀.₇Nb₀.₃O₁.₈₄N₀.₂ on GaN", "family": "amorphous insulators on GaN and silicon carbide", "design": {"channel": "GaN", "host": "Hf", "guest": "Nb", "share": 0.3, "nitrogen": 0.1}, "what": "one periodic stack of amorphous Hf₀.₇Nb₀.₃O₁.₈₄N₀.₂ and GaN(0001), with two interfaces", "formula": "Ga120Hf24Nb10H18N128O70", "method": "Quenched from the melt with the learned potential PET-MAD, and partly relaxed in r²SCAN with the channel's inner planes held. The barriers use this stack's line-up, HSE06 edges for the channel, and dielectric-dependent PBE0 edges for the vibrating glass. The channel is two mirrored halves, whose backs are capped with hydrogen and face each other across a gap.", "check_against_measurements": {"summary": "Barriers for holes were compared with 18 photoemission values from three groups, mostly of simple oxides on GaN. A change of insulator within one group's values was 0.63 eV off, against 1.03 eV for predicting no change, but among the metal oxides alone it was hardly better than predicting no change. Barriers for electrons failed the same check (1.6 eV off, no better than no change), and oxynitrides, the interface's own dipole and the other properties are unchecked.", "properties": {"barrier for holes": {"bar": "missed, with an error in a change of 0.63 eV, where 0.5 was allowed and predicting no change gives 1.03", "least_change_taken_as_resolved": "0.65 eV"}}, "failed": {"barrier for electrons": "an error in a change of 1.63 eV, against a bar of 0.50 and 1.60 for predicting no change"}}, "known_limit": "Against 12 measured cases on GaN and SiC, ten of this method's conduction edges were within about 0.8 eV, as often high as low. MgO's was about 3 eV too low, and that of an oxide of Al and Ti 1.5 eV too high. So a change in the barrier for electrons between insulators was no better than predicting none.", "caveats": ["By our own rule, a cell is partly crystallised if its cations' strongest Bragg peak is over half a perfect crystal's. Glassy ones have 0.15 to 0.4 of it, and some lie between.", "The hybrid's gaps of these glasses can miss those of real films by about 2 eV either way. Silica's is 9.9 eV against a measured 8.9 (Afanas'ev and Stesmans, 2000), and MgO's barriers on GaN are 2.3 eV for holes and 0.1 for electrons, against a measured 1.2 and 2.8 (Supardan and colleagues, 2019)."], "against_photoemission": "This very pair wasn't compared. In the check's HfO₂ on GaN, the barrier for holes is 0.31 eV above the median of 2 series of measurements (whose values span 1.3 eV). Nitrogen moves the valence edge, and this design may miss by another amount.", "quench_ps": 13.8, "partly_crystallised": false, "strongest_bragg_peak_of_the_cations": 0.347, "barriers_ev": {"electrons": 1.064, "holes": 0.527}, "r2scan_gap_at_one_k_point_ev": 2.318, "largest_force_left_ev_angstrom": 0.088, "structure_from_learned_potential": {"lattice_angstrom": [[9.567, 5.524, 0.0], [-9.567, 5.524, 0.0], [0.0, 0.0, 44.359]], "sites_fractional": [["Ga", 0.9962, 0.505, 0.6317], ["Ga", 0.1711, 0.8317, 0.6323], ["Ga", 0.0019, 0.0031, 0.6302], ["Ga", 0.1631, 0.3333, 0.6307], ["Ga", 0.3349, 0.6686, 0.6308], ["Ga", 0.3329, 0.1705, 0.6326], ["Ga", 0.4995, 0.5026, 0.6315], ["Ga", 0.6715, 0.8375, 0.6311], ["Ga", 0.5038, 0.0049, 0.6322], ["Ga", 0.6647, 0.3359, 0.6334], ["Ga", 0.8343, 0.6699, 0.6331], ["Ga", 0.8307, 0.1702, 0.6327], ["N", 0.1664, 0.6645, 0.617], ["N", 0.3344, 0.0032, 0.6191], ["N", 0.1675, 0.1692, 0.6169], ["N", 0.3318, 0.4993, 0.6177], ["N", 0.5033, 0.8376, 0.6178], ["N", 0.4992, 0.3358, 0.618], ["N", 0.6679, 0.6681, 0.6177], ["N", 0.8352, 0.006, 0.6177], ["N", 0.6675, 0.1724, 0.6174], ["N", 0.8296, 0.5026, 0.6181], ["N", 0.0037, 0.8342, 0.6185], ["N", 0.9974, 0.3373, 0.618], ["Ga", 0.1663, 0.666, 0.5734], ["Ga", 0.3336, 0.0006, 0.5743], ["Ga", 0.1673, 0.1671, 0.5734], ["Ga", 0.3332, 0.4997, 0.5736], ["Ga", 0.5007, 0.8344, 0.5738], ["Ga", 0.5002, 0.3335, 0.5741], ["Ga", 0.6671, 0.6665, 0.5738], ["Ga", 0.8335, 0.0013, 0.5736], ["Ga", 0.6671, 0.1679, 0.5739], ["Ga", 0.8323, 0.5, 0.5741], ["Ga", 0.0005, 0.8328, 0.5741], ["Ga", 0.9992, 0.3338, 0.5739], ["N", 0.0, 0.5, 0.5595], ["N", 0.1667, 0.8333, 0.5595], ["N", 0.0, 0.0, 0.5595], ["N", 0.1667, 0.3333, 0.5595], ["N", 0.3333, 0.6667, 0.5595], ["N", 0.3333, 0.1667, 0.5595], ["N", 0.5, 0.5, 0.5595], ["N", 0.6667, 0.8333, 0.5595], ["N", 0.5, 0.0, 0.5595], ["N", 0.6667, 0.3333, 0.5595], ["N", 0.8333, 0.6667, 0.5595], ["N", 0.8333, 0.1667, 0.5595], ["Ga", 0.0, 0.5, 0.5154], ["Ga", 0.1667, 0.8333, 0.5154], ["Ga", 0.0, 0.0, 0.5154], ["Ga", 0.1667, 0.3333, 0.5154], ["Ga", 0.3333, 0.6667, 0.5154], ["Ga", 0.3333, 0.1667, 0.5154], ["Ga", 0.5, 0.5, 0.5154], ["Ga", 0.6667, 0.8333, 0.5154], ["Ga", 0.5, 0.0, 0.5154], ["Ga", 0.6667, 0.3333, 0.5154], ["Ga", 0.8333, 0.6667, 0.5154], ["Ga", 0.8333, 0.1667, 0.5154], ["N", 0.1667, 0.6667, 0.501], ["N", 0.3333, 1.0, 0.501], ["N", 0.1667, 0.1667, 0.501], ["N", 0.3333, 0.5, 0.501], ["N", 0.5, 0.8333, 0.501], ["N", 0.5, 0.3333, 0.501], ["N", 0.6667, 0.6667, 0.501], ["N", 0.8333, 1.0, 0.501], ["N", 0.6667, 0.1667, 0.501], ["N", 0.8333, 0.5, 0.501], ["N", 0.0, 0.8333, 0.501], ["N", 1.0, 0.3333, 0.501], ["Ga", 0.1667, 0.6667, 0.4569], ["Ga", 0.3333, 1.0, 0.4569], ["Ga", 0.1667, 0.1667, 0.4569], ["Ga", 0.3333, 0.5, 0.4569], ["Ga", 0.5, 0.8333, 0.4569], ["Ga", 0.5, 0.3333, 0.4569], ["Ga", 0.6667, 0.6667, 0.4569], ["Ga", 0.8333, 1.0, 0.4569], ["Ga", 0.6667, 0.1667, 0.4569], ["Ga", 0.8333, 0.5, 0.4569], ["Ga", 0.0, 0.8333, 0.4569], ["Ga", 1.0, 0.3333, 0.4569], ["N", 0.0, 0.5, 0.4424], ["N", 0.1667, 0.8333, 0.4424], ["N", 0.0, 0.0, 0.4424], ["N", 0.1667, 0.3333, 0.4424], ["N", 0.3333, 0.6667, 0.4424], ["N", 0.3333, 0.1667, 0.4424], ["N", 0.5, 0.5, 0.4424], ["N", 0.6667, 0.8333, 0.4424], ["N", 0.5, 0.0, 0.4424], ["N", 0.6667, 0.3333, 0.4424], ["N", 0.8333, 0.6667, 0.4424], ["N", 0.8333, 0.1667, 0.4424], ["Ga", 0.0, 0.5, 0.3983], ["Ga", 0.1667, 0.8333, 0.3983], ["Ga", 0.0, 0.0, 0.3983], ["Ga", 0.1667, 0.3333, 0.3983], ["Ga", 0.3333, 0.6667, 0.3983], ["Ga", 0.3333, 0.1667, 0.3983], ["Ga", 0.5, 0.5, 0.3983], ["Ga", 0.6667, 0.8333, 0.3983], ["Ga", 0.5, 0.0, 0.3983], ["Ga", 0.6667, 0.3333, 0.3983], ["Ga", 0.8333, 0.6667, 0.3983], ["Ga", 0.8333, 0.1667, 0.3983], ["N", 0.1667, 0.6667, 0.3839], ["N", 0.3333, 1.0, 0.3839], ["N", 0.1667, 0.1667, 0.3839], ["N", 0.3333, 0.5, 0.3839], ["N", 0.5, 0.8333, 0.3839], ["N", 0.5, 0.3333, 0.3839], ["N", 0.6667, 0.6667, 0.3839], ["N", 0.8333, 1.0, 0.3839], ["N", 0.6667, 0.1667, 0.3839], ["N", 0.8333, 0.5, 0.3839], ["N", 0.0, 0.8333, 0.3839], ["N", 1.0, 0.3333, 0.3839], ["H", 0.3333, 1.0, 0.3609], ["H", 0.1667, 0.1667, 0.3609], ["H", 0.3333, 0.5, 0.3609], ["H", 0.5, 0.8333, 0.3609], ["H", 0.6667, 0.6667, 0.3609], ["H", 0.6667, 0.1667, 0.3609], ["H", 0.8333, 0.5, 0.3609], ["H", 0.0, 0.8333, 0.3609], ["H", 1.0, 0.3333, 0.3609], ["Ga", 0.9974, 0.4981, 0.9997], ["Ga", 0.1626, 0.8292, 0.9996], ["Ga", 0.0029, 0.9988, 0.0], ["Ga", 0.1569, 0.3278, 0.0003], ["Ga", 0.3299, 0.6641, 0.0009], ["Ga", 0.3309, 0.1691, 0.9995], ["Ga", 0.4941, 0.4933, 0.0], ["Ga", 0.6623, 0.8322, 0.0027], ["Ga", 0.4937, 0.9986, 0.0015], ["Ga", 0.6626, 0.3307, 0.9985], ["Ga", 0.8346, 0.6679, 0.0001], ["Ga", 0.8271, 0.1643, 0.0019], ["N", 0.1629, 0.6642, 0.0147], ["N", 0.3265, 0.9994, 0.0137], ["N", 0.1644, 0.1662, 0.015], ["N", 0.3277, 0.4949, 0.0135], ["N", 0.4961, 0.8316, 0.0157], ["N", 0.4978, 0.3314, 0.015], ["N", 0.6636, 0.6637, 0.0137], ["N", 0.8339, 0.9982, 0.0139], ["N", 0.6611, 0.1651, 0.0151], ["N", 0.8299, 0.4992, 0.0133], ["N", 0.9986, 0.8314, 0.0148], ["N", 0.9941, 0.3309, 0.0155], ["Ga", 0.1659, 0.6664, 0.0585], ["Ga", 0.332, 0.0001, 0.0582], ["Ga", 0.1668, 0.1668, 0.0586], ["Ga", 0.3327, 0.4991, 0.0582], ["Ga", 0.4992, 0.8331, 0.0592], ["Ga", 0.5, 0.3328, 0.0585], ["Ga", 0.6664, 0.6657, 0.0584], ["Ga", 0.8344, 0.0002, 0.0586], ["Ga", 0.6659, 0.167, 0.0588], ["Ga", 0.8328, 0.4995, 0.0579], ["Ga", 0.0002, 0.8331, 0.0586], ["Ga", 0.9997, 0.3335, 0.0589], ["N", 0.0, 0.5, 0.073], ["N", 0.1667, 0.8333, 0.073], ["N", 0.0, 0.0, 0.073], ["N", 0.1667, 0.3333, 0.073], ["N", 0.3333, 0.6667, 0.073], ["N", 0.3333, 0.1667, 0.073], ["N", 0.5, 0.5, 0.073], ["N", 0.6667, 0.8333, 0.073], ["N", 0.5, 0.0, 0.073], ["N", 0.6667, 0.3333, 0.073], ["N", 0.8333, 0.6667, 0.073], ["N", 0.8333, 0.1667, 0.073], ["Ga", 0.0, 0.5, 0.1171], ["Ga", 0.1667, 0.8333, 0.1171], ["Ga", 0.0, 0.0, 0.1171], ["Ga", 0.1667, 0.3333, 0.1171], ["Ga", 0.3333, 0.6667, 0.1171], ["Ga", 0.3333, 0.1667, 0.1171], ["Ga", 0.5, 0.5, 0.1171], ["Ga", 0.6667, 0.8333, 0.1171], ["Ga", 0.5, 0.0, 0.1171], ["Ga", 0.6667, 0.3333, 0.1171], ["Ga", 0.8333, 0.6667, 0.1171], ["Ga", 0.8333, 0.1667, 0.1171], ["N", 0.1667, 0.6667, 0.1315], ["N", 0.3333, 1.0, 0.1315], ["N", 0.1667, 0.1667, 0.1315], ["N", 0.3333, 0.5, 0.1315], ["N", 0.5, 0.8333, 0.1315], ["N", 0.5, 0.3333, 0.1315], ["N", 0.6667, 0.6667, 0.1315], ["N", 0.8333, 1.0, 0.1315], ["N", 0.6667, 0.1667, 0.1315], ["N", 0.8333, 0.5, 0.1315], ["N", 0.0, 0.8333, 0.1315], ["N", 1.0, 0.3333, 0.1315], ["Ga", 0.1667, 0.6667, 0.1756], ["Ga", 0.3333, 1.0, 0.1756], ["Ga", 0.1667, 0.1667, 0.1756], ["Ga", 0.3333, 0.5, 0.1756], ["Ga", 0.5, 0.8333, 0.1756], ["Ga", 0.5, 0.3333, 0.1756], ["Ga", 0.6667, 0.6667, 0.1756], ["Ga", 0.8333, 1.0, 0.1756], ["Ga", 0.6667, 0.1667, 0.1756], ["Ga", 0.8333, 0.5, 0.1756], ["Ga", 0.0, 0.8333, 0.1756], ["Ga", 1.0, 0.3333, 0.1756], ["N", 0.0, 0.5, 0.1901], ["N", 0.1667, 0.8333, 0.1901], ["N", 0.0, 0.0, 0.1901], ["N", 0.1667, 0.3333, 0.1901], ["N", 0.3333, 0.6667, 0.1901], ["N", 0.3333, 0.1667, 0.1901], ["N", 0.5, 0.5, 0.1901], ["N", 0.6667, 0.8333, 0.1901], ["N", 0.5, 0.0, 0.1901], ["N", 0.6667, 0.3333, 0.1901], ["N", 0.8333, 0.6667, 0.1901], ["N", 0.8333, 0.1667, 0.1901], ["Ga", 0.0, 0.5, 0.2342], ["Ga", 0.1667, 0.8333, 0.2342], ["Ga", 0.0, 0.0, 0.2342], ["Ga", 0.1667, 0.3333, 0.2342], ["Ga", 0.3333, 0.6667, 0.2342], ["Ga", 0.3333, 0.1667, 0.2342], ["Ga", 0.5, 0.5, 0.2342], ["Ga", 0.6667, 0.8333, 0.2342], ["Ga", 0.5, 0.0, 0.2342], ["Ga", 0.6667, 0.3333, 0.2342], ["Ga", 0.8333, 0.6667, 0.2342], ["Ga", 0.8333, 0.1667, 0.2342], ["N", 0.1667, 0.6667, 0.2486], ["N", 0.3333, 1.0, 0.2486], ["N", 0.1667, 0.1667, 0.2486], ["N", 0.3333, 0.5, 0.2486], ["N", 0.5, 0.8333, 0.2486], ["N", 0.5, 0.3333, 0.2486], ["N", 0.6667, 0.6667, 0.2486], ["N", 0.8333, 1.0, 0.2486], ["N", 0.6667, 0.1667, 0.2486], ["N", 0.8333, 0.5, 0.2486], ["N", 0.0, 0.8333, 0.2486], ["N", 1.0, 0.3333, 0.2486], ["H", 0.3333, 1.0, 0.2716], ["H", 0.1667, 0.1667, 0.2716], ["H", 0.3333, 0.5, 0.2716], ["H", 0.5, 0.8333, 0.2716], ["H", 0.6667, 0.6667, 0.2716], ["H", 0.6667, 0.1667, 0.2716], ["H", 0.8333, 0.5, 0.2716], ["H", 0.0, 0.8333, 0.2716], ["H", 1.0, 0.3333, 0.2716], ["O", 0.0966, 0.2986, 0.9044], ["O", 0.6391, 0.3207, 0.9579], ["O", 0.8912, 0.7319, 0.7326], ["O", 0.1291, 0.1744, 0.7882], ["O", 0.8179, 0.8256, 0.8475], ["O", 0.6024, 0.06, 0.7372], ["O", 0.0441, 0.4239, 0.8504], ["Hf", 0.5254, 0.6946, 0.698], ["N", 0.6988, 0.8109, 0.7314], ["O", 0.8329, 0.5425, 0.8499], ["N", 0.1982, 0.6522, 0.8997], ["O", 0.7041, 0.2727, 0.8358], ["Nb", 0.3568, 0.0737, 0.8791], ["O", 0.3201, 0.2312, 0.9025], ["O", 0.8242, 0.1948, 0.6747], ["O", 0.5037, 0.2085, 0.7237], ["O", 0.2081, 0.7971, 0.6714], ["N", 0.0376, 0.0119, 0.7295], ["O", 0.0091, 0.0068, 0.6717], ["Nb", 0.9194, 0.4106, 0.7661], ["O", 0.5327, 0.0104, 0.7924], ["Hf", 0.358, 0.7572, 0.8658], ["Hf", 0.8505, 0.9773, 0.8743], ["O", 0.1225, 0.3049, 0.6721], ["O", 0.5872, 0.7237, 0.7891], ["Nb", 0.7043, 0.4428, 0.8149], ["Hf", 0.2628, 0.44, 0.7503], ["O", 0.5039, 0.693, 0.8618], ["O", 0.7425, 0.8, 0.9033], ["Hf", 0.7383, 0.6443, 0.8695], ["Hf", 0.5402, 0.8625, 0.7607], ["O", 0.7388, 0.0621, 0.8489], ["Nb", 0.1224, 0.3215, 0.862], ["O", 0.1074, 0.2879, 0.9594], ["Hf", 0.5083, 0.3256, 0.9294], ["O", 0.1483, 0.7079, 0.844], ["Nb", 0.6516, 0.1756, 0.7012], ["O", 0.9167, 0.2424, 0.784], ["Hf", 0.4657, 0.5881, 0.8233], ["O", 0.4498, 0.8218, 0.7161], ["O", 0.3238, 0.3164, 0.7242], ["O", 0.8783, 0.3747, 0.8977], ["Hf", 0.7157, 0.2084, 0.8776], ["O", 0.9842, 0.5697, 0.7395], ["Nb", 0.7535, 0.7424, 0.7674], ["O", 0.9884, 0.4711, 0.959], ["Hf", 0.7317, 0.13, 0.8072], ["O", 0.8022, 0.1533, 0.9601], ["O", 0.3366, 0.7621, 0.7702], ["Hf", 0.9596, 0.0929, 0.7647], ["O", 0.7299, 0.5707, 0.7814], ["O", 0.296, 0.3832, 0.8427], ["O", 0.779, 0.0925, 0.9046], ["Hf", 0.5023, 0.1472, 0.7671], ["O", 0.3633, 0.6744, 0.6716], ["O", 0.8459, 0.7067, 0.9572], ["O", 0.099, 0.7922, 0.7871], ["Nb", 0.2975, 0.7785, 0.9317], ["Hf", 0.3078, 0.2469, 0.8097], ["Hf", 0.1606, 0.1728, 0.9316], ["O", 0.9256, 0.5134, 0.7996], ["O", 0.3259, 0.1995, 0.6739], ["Hf", 0.1559, 0.1734, 0.6992], ["O", 0.9737, 0.5075, 0.674], ["O", 0.9345, 0.6972, 0.8956], ["O", 0.501, 0.5137, 0.6744], ["O", 0.0608, 0.2655, 0.7307], ["Hf", 0.9507, 0.3128, 0.9355], ["O", 0.6503, 0.8276, 0.9598], ["Nb", 0.1175, 0.908, 0.7561], ["O", 0.2947, 0.1267, 0.8446], ["Hf", 0.8676, 0.8535, 0.701], ["O", 0.3224, 0.6683, 0.9597], ["O", 0.0106, 0.1436, 0.8498], ["O", 0.6256, 0.518, 0.9064], ["O", 0.1254, 0.4847, 0.7743], ["Hf", 0.6681, 0.6696, 0.9386], ["O", 0.2285, 0.9361, 0.9076], ["O", 0.6477, 0.4986, 0.7232], ["O", 0.0188, 0.0084, 0.9031], ["Hf", 0.1723, 0.6629, 0.7991], ["O", 0.51, 0.4968, 0.958], ["Hf", 0.0272, 0.8456, 0.9279], ["O", 0.3605, 0.4365, 0.7879], ["O", 0.3315, 0.2056, 0.9584], ["O", 0.5412, 0.0387, 0.6728], ["N", 0.4663, 0.8561, 0.908], ["O", 0.7514, 0.9892, 0.7793], ["Nb", 0.2588, 0.7331, 0.7049], ["O", 0.9256, 0.8917, 0.7798], ["O", 0.1971, 0.846, 0.7276], ["O", 0.0449, 0.9982, 0.9591], ["Hf", 0.6275, 0.9721, 0.9366], ["O", 0.8521, 0.685, 0.6754], ["N", 0.5986, 0.5082, 0.8356], ["Nb", 0.5058, 0.3638, 0.7], ["O", 0.1494, 0.8055, 0.9574], ["O", 0.4366, 0.5914, 0.7351], ["Hf", 0.9952, 0.3601, 0.6971], ["O", 0.4791, 0.9772, 0.9603], ["O", 0.6982, 0.8281, 0.6723], ["Hf", 0.8413, 0.5382, 0.7076], ["O", 0.7127, 0.2911, 0.7793], ["N", 0.5414, 0.1939, 0.8968], ["O", 0.501, 0.2853, 0.7973], ["N", 0.8236, 0.3304, 0.7227], ["O", 0.4052, 0.9564, 0.8577], ["N", 0.6468, 0.3419, 0.6766], ["Hf", 0.0122, 0.5798, 0.8739], ["O", 0.2889, 0.0652, 0.7701], ["O", 0.3215, 0.6514, 0.8238], ["O", 0.1808, 0.5394, 0.7142]]}, "structure_after_r2scan": {"lattice_angstrom": [[9.567, 5.524, 0.0], [-9.567, 5.524, 0.0], [0.0, 0.0, 44.359]], "sites_fractional": [["Ga", 0.9964, 0.504, 0.6314], ["Ga", 0.1717, 0.8315, 0.6325], ["Ga", 0.0025, 0.002, 0.6304], ["Ga", 0.1648, 0.3329, 0.6305], ["Ga", 0.3377, 0.6695, 0.631], ["Ga", 0.3346, 0.1696, 0.6325], ["Ga", 0.5006, 0.5013, 0.6322], ["Ga", 0.6723, 0.8361, 0.6324], ["Ga", 0.5056, 0.0041, 0.6329], ["Ga", 0.6659, 0.3351, 0.634], ["Ga", 0.8355, 0.6691, 0.6335], ["Ga", 0.8316, 0.169, 0.6328], ["N", 0.1682, 0.6644, 0.6172], ["N", 0.3361, 0.0022, 0.6191], ["N", 0.1686, 0.1682, 0.6169], ["N", 0.3338, 0.4998, 0.6179], ["N", 0.5059, 0.8379, 0.6179], ["N", 0.5005, 0.3354, 0.618], ["N", 0.6687, 0.6672, 0.6181], ["N", 0.8355, 0.0045, 0.618], ["N", 0.6686, 0.1718, 0.6176], ["N", 0.8301, 0.5022, 0.6179], ["N", 0.0044, 0.8335, 0.6185], ["N", 0.9983, 0.3363, 0.6179], ["Ga", 0.1667, 0.6661, 0.5736], ["Ga", 0.334, 0.0005, 0.5745], ["Ga", 0.1674, 0.1669, 0.5735], ["Ga", 0.3337, 0.5, 0.5738], ["Ga", 0.5014, 0.8347, 0.574], ["Ga", 0.5005, 0.3337, 0.5742], ["Ga", 0.6672, 0.6666, 0.5742], ["Ga", 0.8332, 0.0009, 0.574], ["Ga", 0.667, 0.1678, 0.5741], ["Ga", 0.8321, 0.5, 0.5742], ["Ga", 0.0005, 0.8326, 0.5742], ["Ga", 0.9992, 0.3336, 0.574], ["N", 0.0, 0.5, 0.5595], ["N", 0.1667, 0.8333, 0.5595], ["N", 0.0, 0.0, 0.5595], ["N", 0.1667, 0.3333, 0.5595], ["N", 0.3333, 0.6667, 0.5595], ["N", 0.3333, 0.1667, 0.5595], ["N", 0.5, 0.5, 0.5595], ["N", 0.6667, 0.8333, 0.5595], ["N", 0.5, 0.0, 0.5595], ["N", 0.6667, 0.3333, 0.5595], ["N", 0.8333, 0.6667, 0.5595], ["N", 0.8333, 0.1667, 0.5595], ["Ga", 0.0, 0.5, 0.5154], ["Ga", 0.1667, 0.8333, 0.5154], ["Ga", 0.0, 0.0, 0.5154], ["Ga", 0.1667, 0.3333, 0.5154], ["Ga", 0.3333, 0.6667, 0.5154], ["Ga", 0.3333, 0.1667, 0.5154], ["Ga", 0.5, 0.5, 0.5154], ["Ga", 0.6667, 0.8333, 0.5154], ["Ga", 0.5, 0.0, 0.5154], ["Ga", 0.6667, 0.3333, 0.5154], ["Ga", 0.8333, 0.6667, 0.5154], ["Ga", 0.8333, 0.1667, 0.5154], ["N", 0.1667, 0.6667, 0.501], ["N", 0.3333, 1.0, 0.501], ["N", 0.1667, 0.1667, 0.501], ["N", 0.3333, 0.5, 0.501], ["N", 0.5, 0.8333, 0.501], ["N", 0.5, 0.3333, 0.501], ["N", 0.6667, 0.6667, 0.501], ["N", 0.8333, 1.0, 0.501], ["N", 0.6667, 0.1667, 0.501], ["N", 0.8333, 0.5, 0.501], ["N", 0.0, 0.8333, 0.501], ["N", 1.0, 0.3333, 0.501], ["Ga", 0.1667, 0.6667, 0.4569], ["Ga", 0.3333, 1.0, 0.4569], ["Ga", 0.1667, 0.1667, 0.4569], ["Ga", 0.3333, 0.5, 0.4569], ["Ga", 0.5, 0.8333, 0.4569], ["Ga", 0.5, 0.3333, 0.4569], ["Ga", 0.6667, 0.6667, 0.4569], ["Ga", 0.8333, 1.0, 0.4569], ["Ga", 0.6667, 0.1667, 0.4569], ["Ga", 0.8333, 0.5, 0.4569], ["Ga", 0.0, 0.8333, 0.4569], ["Ga", 1.0, 0.3333, 0.4569], ["N", 0.0, 0.5, 0.4424], ["N", 0.1667, 0.8333, 0.4424], ["N", 0.0, 0.0, 0.4424], ["N", 0.1667, 0.3333, 0.4424], ["N", 0.3333, 0.6667, 0.4424], ["N", 0.3333, 0.1667, 0.4424], ["N", 0.5, 0.5, 0.4424], ["N", 0.6667, 0.8333, 0.4424], ["N", 0.5, 0.0, 0.4424], ["N", 0.6667, 0.3333, 0.4424], ["N", 0.8333, 0.6667, 0.4424], ["N", 0.8333, 0.1667, 0.4424], ["Ga", 0.0, 0.5, 0.3983], ["Ga", 0.1667, 0.8333, 0.3983], ["Ga", 0.0, 0.0, 0.3983], ["Ga", 0.1667, 0.3333, 0.3983], ["Ga", 0.3333, 0.6667, 0.3983], ["Ga", 0.3333, 0.1667, 0.3983], ["Ga", 0.5, 0.5, 0.3983], ["Ga", 0.6667, 0.8333, 0.3983], ["Ga", 0.5, 0.0, 0.3983], ["Ga", 0.6667, 0.3333, 0.3983], ["Ga", 0.8333, 0.6667, 0.3983], ["Ga", 0.8333, 0.1667, 0.3983], ["N", 0.1667, 0.6667, 0.3839], ["N", 0.3333, 1.0, 0.3839], ["N", 0.1667, 0.1667, 0.3839], ["N", 0.3333, 0.5, 0.3839], ["N", 0.5, 0.8333, 0.3839], ["N", 0.5, 0.3333, 0.3839], ["N", 0.6667, 0.6667, 0.3839], ["N", 0.8333, 1.0, 0.3839], ["N", 0.6667, 0.1667, 0.3839], ["N", 0.8333, 0.5, 0.3839], ["N", 0.0, 0.8333, 0.3839], ["N", 1.0, 0.3333, 0.3839], ["H", 0.3333, 1.0, 0.3609], ["H", 0.1667, 0.1667, 0.3609], ["H", 0.3333, 0.5, 0.3609], ["H", 0.5, 0.8333, 0.3609], ["H", 0.6667, 0.6667, 0.3609], ["H", 0.6667, 0.1667, 0.3609], ["H", 0.8333, 0.5, 0.3609], ["H", 0.0, 0.8333, 0.3609], ["H", 1.0, 0.3333, 0.3609], ["Ga", 0.9997, 0.4977, 0.9994], ["Ga", 0.1651, 0.829, 0.9994], ["Ga", 0.0059, 0.9991, 0.9998], ["Ga", 0.1597, 0.3276, 0.0003], ["Ga", 0.3319, 0.6645, 0.0011], ["Ga", 0.3342, 0.1697, 0.9996], ["Ga", 0.4967, 0.4937, 0.9997], ["Ga", 0.6646, 0.8324, 0.0024], ["Ga", 0.4965, 0.999, 0.0015], ["Ga", 0.6648, 0.3307, 0.999], ["Ga", 0.8369, 0.668, 0.0001], ["Ga", 0.8299, 0.1651, 0.0019], ["N", 0.1646, 0.6639, 0.0148], ["N", 0.3289, 0.9993, 0.0138], ["N", 0.1671, 0.1662, 0.0151], ["N", 0.3302, 0.4951, 0.0135], ["N", 0.4986, 0.8318, 0.0157], ["N", 0.5003, 0.3323, 0.0151], ["N", 0.6661, 0.6643, 0.0138], ["N", 0.8364, 0.9984, 0.0139], ["N", 0.6637, 0.1653, 0.0153], ["N", 0.8329, 0.4996, 0.0133], ["N", 0.0012, 0.8317, 0.0148], ["N", 0.997, 0.331, 0.0155], ["Ga", 0.1659, 0.6663, 0.0584], ["Ga", 0.3322, 0.0001, 0.0581], ["Ga", 0.1671, 0.1668, 0.0585], ["Ga", 0.3329, 0.499, 0.0581], ["Ga", 0.4995, 0.8333, 0.0591], ["Ga", 0.5001, 0.333, 0.0584], ["Ga", 0.6666, 0.6657, 0.0583], ["Ga", 0.8347, 0.0003, 0.0584], ["Ga", 0.6661, 0.1671, 0.0588], ["Ga", 0.8332, 0.4997, 0.0578], ["Ga", 0.0004, 0.8332, 0.0585], ["Ga", 0.0, 0.3336, 0.0588], ["N", 0.0, 0.5, 0.073], ["N", 0.1667, 0.8333, 0.073], ["N", 0.0, 0.0, 0.073], ["N", 0.1667, 0.3333, 0.073], ["N", 0.3333, 0.6667, 0.073], ["N", 0.3333, 0.1667, 0.073], ["N", 0.5, 0.5, 0.073], ["N", 0.6667, 0.8333, 0.073], ["N", 0.5, 0.0, 0.073], ["N", 0.6667, 0.3333, 0.073], ["N", 0.8333, 0.6667, 0.073], ["N", 0.8333, 0.1667, 0.073], ["Ga", 0.0, 0.5, 0.1171], ["Ga", 0.1667, 0.8333, 0.1171], ["Ga", 0.0, 0.0, 0.1171], ["Ga", 0.1667, 0.3333, 0.1171], ["Ga", 0.3333, 0.6667, 0.1171], ["Ga", 0.3333, 0.1667, 0.1171], ["Ga", 0.5, 0.5, 0.1171], ["Ga", 0.6667, 0.8333, 0.1171], ["Ga", 0.5, 0.0, 0.1171], ["Ga", 0.6667, 0.3333, 0.1171], ["Ga", 0.8333, 0.6667, 0.1171], ["Ga", 0.8333, 0.1667, 0.1171], ["N", 0.1667, 0.6667, 0.1315], ["N", 0.3333, 1.0, 0.1315], ["N", 0.1667, 0.1667, 0.1315], ["N", 0.3333, 0.5, 0.1315], ["N", 0.5, 0.8333, 0.1315], ["N", 0.5, 0.3333, 0.1315], ["N", 0.6667, 0.6667, 0.1315], ["N", 0.8333, 1.0, 0.1315], ["N", 0.6667, 0.1667, 0.1315], ["N", 0.8333, 0.5, 0.1315], ["N", 0.0, 0.8333, 0.1315], ["N", 1.0, 0.3333, 0.1315], ["Ga", 0.1667, 0.6667, 0.1756], ["Ga", 0.3333, 1.0, 0.1756], ["Ga", 0.1667, 0.1667, 0.1756], ["Ga", 0.3333, 0.5, 0.1756], ["Ga", 0.5, 0.8333, 0.1756], ["Ga", 0.5, 0.3333, 0.1756], ["Ga", 0.6667, 0.6667, 0.1756], ["Ga", 0.8333, 1.0, 0.1756], ["Ga", 0.6667, 0.1667, 0.1756], ["Ga", 0.8333, 0.5, 0.1756], ["Ga", 0.0, 0.8333, 0.1756], ["Ga", 1.0, 0.3333, 0.1756], ["N", 0.0, 0.5, 0.1901], ["N", 0.1667, 0.8333, 0.1901], ["N", 0.0, 0.0, 0.1901], ["N", 0.1667, 0.3333, 0.1901], ["N", 0.3333, 0.6667, 0.1901], ["N", 0.3333, 0.1667, 0.1901], ["N", 0.5, 0.5, 0.1901], ["N", 0.6667, 0.8333, 0.1901], ["N", 0.5, 0.0, 0.1901], ["N", 0.6667, 0.3333, 0.1901], ["N", 0.8333, 0.6667, 0.1901], ["N", 0.8333, 0.1667, 0.1901], ["Ga", 0.0, 0.5, 0.2342], ["Ga", 0.1667, 0.8333, 0.2342], ["Ga", 0.0, 0.0, 0.2342], ["Ga", 0.1667, 0.3333, 0.2342], ["Ga", 0.3333, 0.6667, 0.2342], ["Ga", 0.3333, 0.1667, 0.2342], ["Ga", 0.5, 0.5, 0.2342], ["Ga", 0.6667, 0.8333, 0.2342], ["Ga", 0.5, 0.0, 0.2342], ["Ga", 0.6667, 0.3333, 0.2342], ["Ga", 0.8333, 0.6667, 0.2342], ["Ga", 0.8333, 0.1667, 0.2342], ["N", 0.1667, 0.6667, 0.2486], ["N", 0.3333, 1.0, 0.2486], ["N", 0.1667, 0.1667, 0.2486], ["N", 0.3333, 0.5, 0.2486], ["N", 0.5, 0.8333, 0.2486], ["N", 0.5, 0.3333, 0.2486], ["N", 0.6667, 0.6667, 0.2486], ["N", 0.8333, 1.0, 0.2486], ["N", 0.6667, 0.1667, 0.2486], ["N", 0.8333, 0.5, 0.2486], ["N", 0.0, 0.8333, 0.2486], ["N", 1.0, 0.3333, 0.2486], ["H", 0.3333, 1.0, 0.2716], ["H", 0.1667, 0.1667, 0.2716], ["H", 0.3333, 0.5, 0.2716], ["H", 0.5, 0.8333, 0.2716], ["H", 0.6667, 0.6667, 0.2716], ["H", 0.6667, 0.1667, 0.2716], ["H", 0.8333, 0.5, 0.2716], ["H", 0.0, 0.8333, 0.2716], ["H", 1.0, 0.3333, 0.2716], ["O", 0.1081, 0.2965, 0.9042], ["O", 0.6448, 0.3223, 0.9585], ["O", 0.8971, 0.7332, 0.7334], ["O", 0.1565, 0.2073, 0.7835], ["O", 0.8336, 0.8244, 0.8478], ["O", 0.6111, 0.0593, 0.7375], ["O", 0.0572, 0.4199, 0.8506], ["Hf", 0.528, 0.6884, 0.7], ["N", 0.7026, 0.8043, 0.7326], ["O", 0.8495, 0.5436, 0.8498], ["N", 0.2096, 0.6488, 0.8998], ["O", 0.72, 0.2742, 0.8363], ["Nb", 0.3667, 0.0699, 0.8795], ["O", 0.3313, 0.2283, 0.9025], ["O", 0.8277, 0.1914, 0.6747], ["O", 0.5129, 0.2082, 0.7246], ["O", 0.2003, 0.7974, 0.672], ["N", 0.0489, 0.011, 0.7295], ["O", 0.0099, 0.0055, 0.6718], ["Nb", 0.931, 0.4117, 0.7655], ["O", 0.5499, 0.0165, 0.7932], ["Hf", 0.3706, 0.7545, 0.866], ["Hf", 0.865, 0.9773, 0.874], ["O", 0.1302, 0.3074, 0.6717], ["O", 0.6008, 0.7269, 0.7901], ["Nb", 0.7192, 0.4453, 0.8157], ["Hf", 0.2684, 0.4166, 0.7544], ["O", 0.5206, 0.6961, 0.8623], ["O", 0.7663, 0.8019, 0.9041], ["Hf", 0.7569, 0.6445, 0.8702], ["Hf", 0.5541, 0.8647, 0.7622], ["O", 0.7556, 0.0624, 0.8488], ["Nb", 0.1374, 0.3183, 0.8617], ["O", 0.1143, 0.2864, 0.9595], ["Hf", 0.5182, 0.3254, 0.9288], ["O", 0.1618, 0.7068, 0.8443], ["Nb", 0.6574, 0.173, 0.7015], ["O", 0.9319, 0.2456, 0.7845], ["Hf", 0.4817, 0.5888, 0.8238], ["O", 0.457, 0.8139, 0.7188], ["O", 0.3272, 0.3013, 0.7249], ["O", 0.8875, 0.3714, 0.8975], ["Hf", 0.7262, 0.2047, 0.8776], ["O", 0.9846, 0.5708, 0.74], ["Nb", 0.7716, 0.7491, 0.7684], ["O", 0.9946, 0.4674, 0.9589], ["Hf", 0.7488, 0.1341, 0.8074], ["O", 0.8092, 0.1559, 0.9603], ["O", 0.356, 0.7695, 0.7745], ["Hf", 0.9731, 0.0971, 0.7641], ["O", 0.7469, 0.578, 0.7829], ["O", 0.3111, 0.3789, 0.8427], ["O", 0.7902, 0.09, 0.905], ["Hf", 0.5161, 0.1489, 0.7681], ["O", 0.3763, 0.6879, 0.6715], ["O", 0.8488, 0.7049, 0.9576], ["O", 0.1106, 0.7908, 0.7871], ["Nb", 0.3041, 0.7789, 0.9313], ["Hf", 0.3223, 0.2409, 0.8094], ["Hf", 0.1707, 0.1725, 0.9315], ["O", 0.941, 0.5116, 0.7998], ["O", 0.3301, 0.196, 0.6737], ["Hf", 0.1605, 0.1704, 0.6985], ["O", 0.9672, 0.4997, 0.6731], ["O", 0.9483, 0.6919, 0.8963], ["O", 0.4996, 0.507, 0.6749], ["O", 0.0647, 0.2629, 0.7295], ["Hf", 0.9598, 0.3108, 0.9352], ["O", 0.6561, 0.8293, 0.9597], ["Nb", 0.1339, 0.9129, 0.7573], ["O", 0.3053, 0.124, 0.8452], ["Hf", 0.8719, 0.851, 0.7016], ["O", 0.3277, 0.6712, 0.9603], ["O", 0.0272, 0.1402, 0.8489], ["O", 0.6369, 0.5185, 0.9068], ["O", 0.1413, 0.4877, 0.7725], ["Hf", 0.6734, 0.6699, 0.9384], ["O", 0.2376, 0.9327, 0.9084], ["O", 0.6514, 0.497, 0.7236], ["O", 0.0341, 0.0091, 0.9027], ["Hf", 0.1857, 0.6606, 0.7997], ["O", 0.5155, 0.4986, 0.958], ["Hf", 0.032, 0.8437, 0.9278], ["O", 0.39, 0.4363, 0.7888], ["O", 0.3394, 0.2068, 0.9586], ["O", 0.5408, 0.0339, 0.6735], ["N", 0.4752, 0.855, 0.9084], ["O", 0.7667, 0.9914, 0.7794], ["Nb", 0.2688, 0.7395, 0.7037], ["O", 0.9469, 0.9028, 0.7806], ["O", 0.2238, 0.8591, 0.7296], ["O", 0.0503, 0.998, 0.9591], ["Hf", 0.6341, 0.975, 0.9367], ["O", 0.8547, 0.6829, 0.6757], ["N", 0.6147, 0.5089, 0.837], ["Nb", 0.508, 0.3596, 0.701], ["O", 0.1534, 0.8043, 0.9576], ["O", 0.4266, 0.5705, 0.7346], ["Hf", 0.0015, 0.3604, 0.6961], ["O", 0.4874, 0.9812, 0.9605], ["O", 0.7003, 0.8239, 0.6733], ["Hf", 0.8436, 0.5345, 0.7075], ["O", 0.7262, 0.2924, 0.7791], ["N", 0.5523, 0.1908, 0.8974], ["O", 0.5176, 0.2845, 0.7994], ["N", 0.8307, 0.3285, 0.7226], ["O", 0.417, 0.9544, 0.8581], ["N", 0.6501, 0.3394, 0.6771], ["Hf", 0.0261, 0.5761, 0.8739], ["O", 0.3003, 0.0725, 0.7742], ["O", 0.3257, 0.6343, 0.8253], ["O", 0.1768, 0.5498, 0.711]]}, "definitions": "The barrier for holes is the channel's valence edge less the insulator's, and that for electrons is the insulator's conduction edge less the channel's. By our own rule, the glass's valence edge passes over one filled level for every 20 anions, which in oxides usually puts it 0.2 to 0.7 eV under the highest, and with nitrogen can put it further. Its conduction edge passes over up to as many empty levels that are spread over fewer than ten atoms.", "run_times": ["r²SCAN and HSE06 on the channel's crystal (4 atoms): 11 s on 16 vCPUs (Intel Xeon).", "melt, quench and vibrations of the glass with PET-MAD, 6 runs (101 atoms): 1,010 to 2,439 s each on 4 vCPUs (AMD EPYC, Intel Xeon).", "r²SCAN relaxation of the glass in the DFT code, 6 runs (101 atoms): 142 to 716 s each on 16 vCPUs (AMD EPYC, Intel Xeon).", "levels of the glass in the DFT code, once with HSE06 and twice with dielectric-dependent PBE0, 6 runs (101 atoms): 367 to 940 s each on 16 vCPUs (AMD EPYC, Intel Xeon).", "melt and quench of the insulator on the channel with PET-MAD, 10 runs (280 atoms): 668 to 1,831 s each on 16 vCPUs (AMD EPYC, Intel Xeon).", "r²SCAN relaxation of the stack in the DFT code, 10 runs (370 atoms): 425 to 1,279 s each on 16 vCPUs (Intel Xeon)."]}